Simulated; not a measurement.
{"formula": "ScV2O6", "space_group": "Cm", "property": "electric field gradients and quadrupole couplings", "method": {"name": "r²SCAN+U (U = 1 eV on V)", "program": "dft", "known_error": "In our tests on 74 crystals, none a known magnet or with a U, 83 quadrupole couplings lay typically 10% from the measured ones, but small ones can be far off, and in four salts with nearly degenerate d orbitals Fe's Mössbauer splittings were mostly 1.6 to 3 times too large."}, "notes": ["The gradients are for atoms at rest. Vzz is the tensor's principal value of largest size. A coupling is the size of eQVzz/h, for the isotope's tabulated quadrupole moment Q (Stone, IAEA, INDC(NDS)-0833, 2021). A site's number counts its element's sites in the structure's order.", "The gradients are those of the magnetic state, whose order, uneven filling of the orbitals or slight distortion can give a site a gradient or an asymmetry that the structure's symmetry forbids. Where it makes a site's atoms differ, the largest is given. An NQR line leaves out the hyperfine field of that order, which would split it.", "The remaining notes are on the crystal's structure and ground state.", "r²SCAN+U can choose the wrong magnetic order, or give one to a crystal that really has none.", "A U can give moments to a compound with one d electron that really has none, as it does the metal SrVO₃, and VO₂, whose ions really pair."], "caution": "Some of these results are doubtful; see the notes after them.", "structure": {"cell": {"a": 9.473, "b": 3.617, "c": 6.552, "beta": 115.88}, "sites": [["Sc", "2a", 0, 0, 0], ["V", "2a", 0.1463, 0, 0.6026], ["V", "2a", 0.7835, 0, 0.3406], ["O", "2a", 0.2289, 0, 0.3635], ["O", "2a", 0.304, 0, 0.8501], ["O", "2a", 0.6087, 0, 0.0609], ["O", "2a", 0.6545, 0, 0.5391], ["O", "2a", 0.9271, 0, 0.2522], ["O", "2a", 0.9847, 0, 0.6646]], "relaxed_in": "r²SCAN+U (U = 1 eV on V)", "starting_structure": "a calculated one from the Alexandria database"}, "values": {"sites": {"Sc": {"Vzz_1e21_V_per_m2": 6.63, "asymmetry": 0.21, "isotope": "45Sc", "quadrupole_coupling_size_MHz": 35.3, "highest_NQR_line_MHz": 7.53}, "V1": {"Vzz_1e21_V_per_m2": 2.73, "asymmetry": 0.61, "Vzz_axis": "at 27° to its shortest bond (to O)", "isotope": "51V", "quadrupole_coupling_size_MHz": 3.43, "highest_NQR_line_MHz": 0.706}, "V2": {"Vzz_1e21_V_per_m2": 6.23, "asymmetry": 0.69, "Vzz_axis": "towards a neighbouring O", "isotope": "51V", "quadrupole_coupling_size_MHz": 7.84, "highest_NQR_line_MHz": 1.59}, "O1": {"Vzz_1e21_V_per_m2": -4.4, "asymmetry": 0.23, "isotope": "17O", "quadrupole_coupling_size_MHz": 2.72, "highest_NQR_line_MHz": 0.808}, "O2": {"Vzz_1e21_V_per_m2": 0.51, "asymmetry": 0.49, "isotope": "17O", "quadrupole_coupling_size_MHz": 0.316, "highest_NQR_line_MHz": 0.091}, "O3": {"Vzz_1e21_V_per_m2": 1.76, "asymmetry": 0.89, "isotope": "17O", "quadrupole_coupling_size_MHz": 1.09, "highest_NQR_line_MHz": 0.293}, "O4": {"Vzz_1e21_V_per_m2": 5.79, "asymmetry": 0.57, "isotope": "17O", "quadrupole_coupling_size_MHz": 3.58, "highest_NQR_line_MHz": 1.02}, "O5": {"Vzz_1e21_V_per_m2": 0.91, "asymmetry": 0.86, "isotope": "17O", "quadrupole_coupling_size_MHz": 0.564, "highest_NQR_line_MHz": 0.153}, "O6": {"Vzz_1e21_V_per_m2": 1.76, "asymmetry": 0.89, "isotope": "17O", "quadrupole_coupling_size_MHz": 1.09, "highest_NQR_line_MHz": 0.294}}}, "ground_state": {"method": "r²SCAN+U", "program": "dft", "energy_above_hull_meV_per_atom": 52, "magnetic_order": "antiferromagnetic"}, "notes_on_the_results": {"notes": ["By Löwdin's projections, V1's d orbitals hold 3.16 electrons, and dxy + dx²−y² − (dxz + dyz)/2 − dz² is −0.02, with z along the axis of Vzz; V2's d orbitals hold 3.19 electrons, and dxy + dx²−y² − (dxz + dyz)/2 − dz² is +0.52, with z along the axis of Vzz. These counts move charge from anions to cations, so they compare only between sites with like neighbours, and to about 0.03 electron. A positive imbalance makes Vzz more positive, but uneven p orbitals, which aren't counted, often outweigh it.", "Where the asymmetry is near 1, Vzz's sign and axis say little.", "The remaining notes are on the crystal's structure and ground state.", "The electrons with a U may settle in several states, and this is the lowest that a search found in this cell."]}, "run_times": {"this_property": ["r²SCAN+U single point with electric field gradients (18 atoms, 200 k-points, spin-polarised): 37 s on 16 vCPUs (AMD EPYC).", "r²SCAN+U single point (18 atoms, 200 k-points, spin-polarised): 40 s on 16 vCPUs (AMD EPYC).", "Together these used 21 vCPU-minutes."]}}